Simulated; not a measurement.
{"formula": "NiIrCu", "space_group": "Cmcm", "property": "orbital make-up of the electronic states", "method": {"name": "r²SCAN, with Löwdin's projections of the states", "program": "our DFT code", "known_error": "In our tests on 61 crystals, our DFT code and VASP agreed within 0.05 eV on a centre and 1 point on a share nine times in ten, but another choice of orbitals often changes a share by 10 to 60% of itself, and typically moves a centre by 0.1 eV, or by 0.3 for an early metal's d and 0.7 for a metal's p."}, "notes": ["Our DFT code projects the states on free atoms' orbitals, made orthogonal by Löwdin's method, and our own script averages over energy, so counts and shares are approximate.", "A shell's centre is the mean energy of the middle 80% of its filled states, over all its element's atoms, and its marks are the means around their 10% and 90% points. Its count includes its share of the bonds, so a formally empty shell has one too.", "Energies are from the Fermi level, and states are counted down to −12 eV. A shell may have gaps between its marks, so its centre is a mean and needn't be a level. Weight in a distant band can pull a mark far out, and the centre too.", "Densities of states are of both spins, and are converged to about 5%, except beside narrow peaks and in dips. Those at the Fermi level are averaged over about 0.1 eV, so beside a steep edge they take in its tail.", "The rest of the states lies in shells that aren't named, such as most elements' outer s, or in no orbital, as between the atoms. Most metals' empty p shells aren't projected on, so their neighbours' counts and shares take in part of that weight.", "These states are calculated without spin–orbit coupling, which would split Ir 5d."], "caution": "The crystal's structure or ground state is in some doubt; see the notes after the results.", "structure": {"cell": {"a": 2.645, "b": 13.124, "c": 4.218}, "sites": [["Ni", "4c", 0, 0.1098, 0.25], ["Ir", "4c", 0, 0.4399, 0.25], ["Cu", "4c", 0, 0.7706, 0.25]], "relaxed_in": "r²SCAN", "starting_structure": "a calculated one from the Alexandria database"}, "values": {"filled_shells": {"Ni 3d": {"electrons_per_atom": 8.8, "centre_eV": -2.02, "lower_mark_eV": -4.3, "upper_mark_eV": -0.5}, "Ir 5d": {"electrons_per_atom": 8.0, "centre_eV": -3.66, "lower_mark_eV": -6.2, "upper_mark_eV": -0.6}, "Cu 3d": {"electrons_per_atom": 9.7, "centre_eV": -2.84, "lower_mark_eV": -4.4, "upper_mark_eV": -1.4}}, "states_at_the_fermi_level_per_eV_per_atom": 0.9, "mean_states_per_eV_per_atom_in_ranges_from_the_fermi_level": {"−1.5 to 0 eV": 1.4, "−0.3 to 0 eV": 1.11, "0 to 0.3 eV": 0.97, "0 to 1.5 eV": 0.61}, "shares_at_the_fermi_level_percent": {"Ir 5d": 42, "Ni 3d": 39, "Cu 3d": 8, "the rest": 10}, "states_at_the_fermi_level_per_eV_per_atom_of_its_element": {"Ni 3d": 1.06, "Ir 5d": 1.14, "Cu 3d": 0.22}}, "ground_state": {"method": "r²SCAN", "program": "our DFT code", "energy_above_hull_meV_per_atom": 95, "magnetic_order": "antiferromagnetic", "kind_of_order_is_decided_in_this_method": false}, "notes_on_the_results": {"notes": ["Within 1.5 eV of the Fermi level the density of states, per eV and atom and averaged over about 0.1 eV, is highest (1.70) at −0.75 eV. Within 1.5 eV of the Fermi level it is lowest (0.33) at the upper end of that range.", "The remaining notes are on the crystal's structure and ground state.", "The magnetic order is undecided, since the lowest states are too close to rank with confidence. DFT often gives a metal weak moments that the real one lacks, so this one's may not be real."]}, "run_times": {"this_property": ["Our DFT code, r²SCAN single point with density of states (12 atoms, 351 k-points, 2,000-point k-mesh for the density of states, spin-polarised): 75 s on 16 vCPUs (Intel Xeon)."]}}